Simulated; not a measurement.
{"material": "amorphous Sb₁₉As₁₁Te₇₀", "family": "infrared chalcogenide glasses", "design": {"base": "Te", "second": "As", "second_percent": 11, "third": "Sb", "third_percent": 19, "fourth": null, "fourth_percent": 0}, "nominal_atomic_percent": {"As": 11.0, "Sb": 19.0, "Te": 70.0}, "method": "A learned potential (a NEP) cooled 6 melts of about 100 atoms (starting temperature 1200 K) at 0.7 to 2.1 K/ps, under 0.3 GPa, and another, PET-MAD, annealed them. r²SCAN+rVV10 then relaxed each glass's atoms and volume at 0 K. The melts were cooled under a load, which was chosen to bring six trial glasses near their measured densities. So fast a quench leaves more disorder than a real glass has, and the composition may really crystallise or unmix. VASP then calculated the cells in r²SCAN+rVV10 at one k-point, without spin. A cell counts as relaxed if no force is over 0.15 eV/Å. A learned potential proposes how the ions follow a strain or a field, and directions in which it slides are pinned. That can leave one cell's modulus a fifth too high. The moduli are Voigt's averages, an upper bound. Neighbours are counted within 0.4 Å of the sum of their covalent radii but not across four-membered rings, and their means are over the atoms. The mean bond length averages each kind of bond's median. The formation energy is from the elements' crystals and molecules, whose runs had their own cutoff and k-meshes, with no correction. The electrons' responses are plain r²SCAN's. The spectrum is of independent electrons on a finer mesh, with the empty bands raised by HSE06's shift. Tauc's line is fitted where α is 100,000 to 400,000 per cm. The index is at 1550 nm, from that spectrum alone. The index leaves out the defects' absorption, below the Tauc gap or under 0.25 eV in r²SCAN. A nearly gapless cell's index can be a fifth from the others'.", "check_against_measurements": {"summary": "Against measurements on chalcogenide films and glasses, this method's mean error, and its root-mean-square error in a change, were: density 3% low and 4% (32 cases, and 1 with no value); Young's modulus 14% low and 20% (32 cases); index 7% high and 11% (18 cases); dielectric constant κ 4% high and 24% (8 cases, and 2 with no value); Tauc gap 22% low and 29% (27 cases). Over amorphous materials of all sorts, they were 1% high and 2% for 50 bond lengths, and 1% high and 13% for 53 coordination numbers. Between like materials the Tauc gap did no better than predicting no change. There were too few cases to judge dielectric constant κ. No formation energy or thermal conductivity was compared.", "properties": {"density": {"bar": "met", "least_change_taken_as_resolved": "10%"}, "Young's modulus": {"bar": "missed, with an error in a change of 20%, against a bar of 13% and 44% for predicting no change", "least_change_taken_as_resolved": "22%"}, "refractive index": {"bar": "missed, with an error in a change of 11%, against a bar of 3.5% and 22% for predicting no change", "least_change_taken_as_resolved": "13%"}, "mean bond length": {"bar": "missed, with an error in a change of 2.7% among films, against a bar of 2% and 22% for predicting no change", "least_change_taken_as_resolved": "4%"}, "mean coordination number": {"bar": "missed, with an error in a change of 13% (15% among films), against a bar of 10% and 69% for predicting no change", "least_change_taken_as_resolved": "17%"}}, "failed": {"Tauc gap, between like materials": "an error in a change of 29%, against a bar of 9% and 24% for predicting no change"}}, "remarks": ["Tauc's line is fitted to the cells' mean r²SCAN spectrum of independent electrons, raised by that much, where α is 100,000 to 400,000 cm⁻¹."], "density_g_per_cm3": {"mean": 5.805, "standard_error": 0.019, "cells": 6}, "youngs_modulus_gpa": {"mean": 20.881, "standard_error": 0.993, "cells": 6}, "refractive_index": {"mean": 5.044, "standard_error": 0.143, "cells": 4}, "tauc_gap_ev": {"mean": 0.63, "standard_error": 0.027, "cells": 4}, "mean_coordination": {"mean": 2.533, "standard_error": 0.028, "cells": 6}, "mean_bond_length_angstrom": {"mean": 2.837, "standard_error": 0.009, "cells": 6}, "formation_energy_ev_per_atom": {"mean": 0.058, "standard_error": 0.002, "cells": 6}, "reuss_lower_bound_on_youngs_modulus_gpa": 17.849, "neighbours": {"As": {"As": {"number": 0.758, "median_distance_angstrom": 2.51}, "Sb": {"number": 0.197, "median_distance_angstrom": 2.742}, "Te": {"number": 2.091, "median_distance_angstrom": 2.658}}, "Sb": {"As": {"number": 0.114, "median_distance_angstrom": 2.742}, "Sb": {"number": 0.035, "median_distance_angstrom": 2.969}, "Te": {"number": 3.228, "median_distance_angstrom": 2.915}}, "Te": {"As": {"number": 0.329, "median_distance_angstrom": 2.658}, "Sb": {"number": 0.876, "median_distance_angstrom": 2.915}, "Te": {"number": 1.019, "median_distance_angstrom": 2.862}}}, "spectrum": {"note": "Near and below the gap it includes the defect states that so fast a quench leaves.", "photon_energy_ev": [0.1, 0.6, 1.1, 1.6, 2.1, 2.6, 3.1, 3.6], "epsilon_2": [0.0, 9.948, 10.488, 20.179, 25.304, 23.254, 18.603, 14.269]}, "notes_on_the_results": {"remarks": ["3 of the 6 melts showed Bragg peaks at first, and ended amorphous only when cooled again, faster.", "Cell 1 gave no response to a field. Its gap in r²SCAN is under 0.25 eV, which is too narrow for a finite field.", "Cell 3 gave no response to a field. Its gap in r²SCAN is under 0.25 eV, which is too narrow for a finite field.", "Cell 4 gave no response to a field. Its gap in r²SCAN is under 0.25 eV, which is too narrow for a finite field.", "HSE06's highest filled and lowest empty levels at Γ, which may be a defect's, lie 0.25, 0.70, 0.24, 0.37 eV apart in the cells. It puts the six levels on each side of the gap 0.26 eV further apart, on average, than r²SCAN does.", "The cells' own indices are 4.859, 5.422, 4.807, 5.072, and those cells' mean density is 5.813 g/cm³.", "These cells' mean spectrum absorbs at the index's wavelength (α is about 50,000 cm⁻¹), so that figure is the real part."]}, "run_times": ["melt and quench on a learned NEP in LAMMPS, and an anneal on PET-MAD-S 1.6, 6 runs (100 atoms): 1,207 to 1,820 s each on 4 vCPUs (AMD EPYC).", "r²SCAN+rVV10 relaxation in VASP, 6 runs (100 atoms): 884 to 2,157 s each on 16 vCPUs (AMD EPYC, Intel Xeon).", "r²SCAN response to a field in VASP, with no result, 3 runs: 72 to 135 s each on 16 vCPUs (AMD EPYC, Intel Xeon).", "r²SCAN+rVV10 elastic constants in VASP, 6 runs (100 atoms): 1,162 to 1,923 s each on 16 vCPUs (AMD EPYC, Intel Xeon).", "HSE06 levels in VASP, 4 runs (100 atoms): 169 to 274 s each on 16 vCPUs (AMD EPYC, Intel Xeon).", "r²SCAN optical spectrum in VASP, 4 runs (100 atoms): 413 to 998 s each on 16 vCPUs (AMD EPYC, Intel Xeon).", "r²SCAN response to a field in VASP (100 atoms): 6,310 s on 16 vCPUs (AMD EPYC).", "r²SCAN+rVV10 force constants in VASP (100 atoms): 940 s on 16 vCPUs (AMD EPYC)."]}